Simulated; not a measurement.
{"formula": "YRh3O6", "space_group": "Cmmm", "property": "magnetic ground state among collinear orders", "method": {"name": "r²SCAN", "program": "dft", "known_error": "On oxides and halides that come out as metals without a U in our tests, it told rightly whether a magnet has a net moment or is an antiferromagnet in 25 of 44, and gave moments to 32 of 38 that have no magnetic order. Its competing phases and elements may have used one too. Put on one zero, their energies agreed within 0.13 meV per atom in nine of ten, but about one magnetic run in fifty ended in another state."}, "notes": ["The moments are spins alone, and a site's is that within a sphere whose radius is about 0.4 of its atom's shortest bond. That holds only a third to three quarters of a 4d or 5d ion's spin.", "A label such as Rh1 counts that element's sites, in the structure's order.", "Without a U, r²SCAN can turn an insulating oxide or halide with moments into a metal.", "r²SCAN can give a metal moments that are too large, or that the real one lacks, and can choose the wrong order."], "caution": "Some of these results are doubtful; see the notes after them.", "structure": {"cell": {"a": 7.114, "b": 10.032, "c": 3.256}, "sites": [["Y", "2a", 0, 0, 0], ["Rh", "2b", 0.5, 0, 0], ["Rh", "4f", 0.25, 0.25, 0.5], ["O", "4j", 0, 0.1547, 0.5], ["O", "8p", 0.2021, 0.3685, 0]], "relaxed_in": "r²SCAN", "starting_structure": "a calculated one from the Alexandria database"}, "values": {"magnetic_order": "antiferromagnetic", "kind_of_order_is_decided_in_this_method": true, "net_moment_μB_per_formula_unit": 0.0, "site_moments_μB": {"Rh1": [0.7, -0.7], "Rh2": [0.07, -0.07, 0.0], "O2": [0.05, -0.05]}, "list_of_orders": [{"order": "the ground state's order (spins opposed in half of the Rh1–Rh1 pairs at 3.26 Å and none at 6.15 Å)", "energy_meV_per_magnetic_atom": -4.6}, {"order": "spins opposed in half of the Rh1–Rh1 pairs at 3.26 Å and all at 6.15 Å", "energy_meV_per_magnetic_atom": -2.2}, {"order": "spins opposed in none of the Rh1–Rh1 pairs at 3.26 Å and half at 6.15 Å", "energy_meV_per_magnetic_atom": -0.6}, {"order": "parallel spins", "energy_meV_per_magnetic_atom": 0}, {"order": "spins opposed in all of the Rh1–Rh1 pairs at 3.26 Å and all at 6.15 Å (0.6 μB on Rh)", "energy_meV_per_magnetic_atom": 22}]}, "ground_state": {"method": "r²SCAN", "program": "dft", "energy_above_hull_meV_per_atom": 40}, "notes_on_the_results": {"notes": ["By their coarse meshes of k-points, the list's energies can be several meV off.", "Spins are opposed in half of the Rh1–Rh1 pairs at 3.26 Å. The spins form (001) layers 3.3 Å apart, two up and two down.", "This is the lowest state found from 13 collinear starts. The list's distances and energies, per magnetic atom, are from rougher runs with fewer k-points, on the structure relaxed from parallel spins. With the two compared states relaxed and with the full k-points, this state lies 7.0 meV per magnetic atom below parallel spins. The list leaves out further states, from +2.6 up. The atoms that count as magnetic here are 1/3 of the Rh.", "By our own fit to the orders' energies, the couplings compete. So a non-collinear order, which this search leaves out, is likely to be lower on the undistorted crystal, although this order's distortion can make up for that.", "In its magnetic order, a distortion shifts atoms by up to 0.03 Å, which is averaged out in the structure that is given.", "The ground state leaves out spin–orbit coupling, which is strong on Rh, and can change or remove the moments, and with them the order and any gap."]}}